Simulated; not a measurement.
{"formula": "La4ZnGe3", "space_group": "Pmm2", "property": "plasma frequency and Fermi velocity", "method": {"name": "r²SCAN", "program": "The DFT code and BoltzTraP2 26.3.1", "known_error": "In our tests on 28 metals, its plasma frequencies missed the measured ones by 13% in the median and were mostly too high, most of all in the magnets Fe and FeSn, at 1.7 and 2.6 times the measured."}, "notes": ["BoltzTraP2 interpolated the bands from 440 irreducible k-points. The sums over the Fermi surface are at 300 K, without spin–orbit coupling. The plasma frequency is Drude's, unscreened. All electrons are taken to have one mean free path λ, which isn't calculated. Correlations that make electrons heavier are left out.", "These are the figures of the magnetic order that is given, and can change much with that order.", "The remaining notes are on the crystal's structure and ground state.", "r²SCAN can give a metal moments that are too large, or that the real one lacks, and can choose the wrong order."], "values": {"plasma_frequency_eV": 2.06, "rms_fermi_velocity_1e5_m_per_s": 3.08, "resistivity_times_mean_free_path_1e-16_ohm_m2": 38.8, "lowest_plasma_frequency_eV": 1.23, "highest_plasma_frequency_eV": 3.02, "resistivity_times_mean_free_path_along_best_axis_1e-16_ohm_m2": 18.8, "resistivity_times_mean_free_path_along_worst_axis_1e-16_ohm_m2": 95.1, "spin_polarisation_of_current_percent": 58}, "structure": {"cell": {"a": 4.183, "b": 4.522, "c": 11.555}, "sites": [["La", "1a", 0, 0, 0], ["La", "1b", 0, 0.5, 0.496], ["La", "1c", 0.5, 0, 0.2806], ["La", "1d", 0.5, 0.5, 0.7816], ["Zn", "1a", 0, 0, 0.7048], ["Ge", "1b", 0, 0.5, 0.2135], ["Ge", "1c", 0.5, 0, 0.5679], ["Ge", "1d", 0.5, 0.5, 0.067]], "relaxed_in": "r²SCAN", "starting_structure": "a calculated one from the Alexandria database"}, "ground_state": {"method": "r²SCAN", "program": "dft", "energy_above_hull_meV_per_atom": 89, "magnetic_order": "ferromagnetic"}, "notes_on_the_results": {"notes": ["The plasma frequency is 3.02 eV along a, 1.45 along b and 1.23 along c, with a root mean square of 2.06.", "The resistivity times λ is 18.8 × 10⁻¹⁶ Ω m² along a, 73.5 along b and 95.1 along c, with a harmonic mean of 38.8.", "The mean plasma frequency is 1.83 eV for the majority spin and 0.94 eV for the minority spin, which add in squares. In these sums the two spins have 0.30 and 0.17 states per eV and atom, with root-mean-square velocities of 3.43 and 2.33 × 10⁵ m/s. With one relaxation time, the current's spin polarisation is 58%, in favour of the majority spin."]}, "run_times": {"this_property": ["r²SCAN single point with band energies, 5 runs (8 atoms, 504 k-points, spin-polarised): from 46 s (bands at 72 k-points) to 97 s (bands at 440 k-points) on 16 vCPUs (AMD EPYC), summing to 5.6 min.", "BoltzTraP2, band interpolation and Boltzmann transport, 3 runs (8 atoms, 11 bands): from 4 s (72 irreducible k-points) to 6 s (440 irreducible k-points) on 4 vCPUs (AMD EPYC), summing to 14 s.", "Together these used 90 vCPU-minutes."]}}